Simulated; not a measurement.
{"formula": "K6CdF8", "space_group": "Fm-3m", "property": "Bader charges", "method": {"name": "r²SCAN, with Bader's analysis of the density", "program": "our DFT code", "known_error": "In our tests on over 100 crystals, our DFT code's and VASP's mean charges of an element differed by 0.01 e in the median, and by about 0.3 e at most, in perchlorates, where our DFT code's match a calculation with all the electrons."}, "notes": ["A Bader charge is not an oxidation state: in a salt it's usually smaller, and in an alloy it also counts how the atoms share the space.", "Our own script averages the atoms' charges, and gives any maximum of the density on a bond between two like atoms of a non-metal or metalloid to those atoms.", "The remaining notes are on the crystal's structure and ground state.", "The gap of a halide in r²SCAN is typically 25 to 35% too narrow, by our tests."], "structure": {"cell": {"a": 10.55}, "sites": [["K", "24d", 0, 0.25, 0.25], ["Cd", "4a", 0, 0, 0], ["F", "8c", 0.25, 0.25, 0.25], ["F", "24e", 0.2133, 0, 0]], "relaxed_in": "r²SCAN", "starting_structure": "a calculated one, made by putting other elements into a structure from the Materials Project or the Crystallography Open Database and relaxing it with the learned potential PET-OMat"}, "values": {"mean_charges_e": {"K": 0.88, "Cd": 1.45, "F": -0.84}, "mean_basin_volumes_Å3": {"K": 19.5, "Cd": 14.5, "F": 17.3}}, "ground_state": {"method": "r²SCAN", "program": "our DFT code", "energy_above_hull_meV_per_atom": 3, "magnetic_order": "none"}, "notes_on_the_results": {"notes": ["The basins leave out 8% of the cell, where the density is under 0.001 electrons per bohr³."]}, "run_times": {"this_property": ["Our DFT code, r²SCAN single point with Bader charges (15 atoms, 5×5×5 k-mesh): 14 s on 4 vCPUs (Intel Xeon)."]}}